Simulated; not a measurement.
{"formula": "Y4Bi2AsSe", "space_group": "P2/m", "property": "orbital make-up of the electronic states", "method": {"name": "r²SCAN+rVV10, with Löwdin's projections of the states", "program": "our DFT code", "known_error": "In our tests on 61 crystals, our DFT code and VASP agreed within 0.05 eV on a centre and 1 point on a share nine times in ten, but another choice of orbitals often changes a share by 10 to 60% of itself, and typically moves a centre by 0.1 eV, or by 0.3 for an early metal's d and 0.7 for a metal's p."}, "notes": ["Our DFT code projects the states on free atoms' orbitals, made orthogonal by Löwdin's method, and our own script averages over energy, so counts and shares are approximate.", "A shell's centre is the mean energy of the middle 80% of its filled states, over all its element's atoms, and its marks are the means around their 10% and 90% points. Its count includes its share of the bonds, so a formally empty shell has one too.", "Energies are from the Fermi level, and states are counted down to −17 eV. A shell may have gaps between its marks, so its centre is a mean and needn't be a level. Weight in a distant band can pull a mark far out, and the centre too.", "Densities of states are of both spins, and are converged to about 5%, except beside narrow peaks and in dips. Those at the Fermi level are averaged over about 0.1 eV, so beside a steep edge they take in its tail.", "The rest of the states lies in shells that aren't named, such as most elements' outer s, or in no orbital, as between the atoms. Most metals' empty p shells aren't projected on, so their neighbours' counts and shares take in part of that weight.", "The d shell of Y is wide enough to take in part of the neighbours' states, so its weight in the filled states and at the Fermi level can be too high.", "These states are calculated without spin–orbit coupling, which would split Bi 6p and Se 4p."], "structure": {"cell": {"a": 7.374, "b": 4.256, "c": 7.417, "beta": 109.38}, "sites": [["Y", "2m", 0.2386, 0, 0.73], ["Y", "2n", 0.2499, 0.5, 0.2669], ["Bi", "1a", 0, 0, 0], ["Bi", "1e", 0.5, 0.5, 0], ["As", "1f", 0, 0.5, 0.5], ["Se", "1g", 0.5, 0, 0.5]], "relaxed_in": "r²SCAN+rVV10", "starting_structure": "a calculated one from the Alexandria database"}, "values": {"filled_shells": {"Y 4d": {"electrons_per_atom": 2.0, "centre_eV": null, "lower_mark_eV": null, "upper_mark_eV": -0.9}, "Bi 6s": {"electrons_per_atom": 1.6, "centre_eV": -11.21, "lower_mark_eV": -11.7, "upper_mark_eV": -10.7}, "Bi 6p": {"electrons_per_atom": 3.8, "centre_eV": -2.64, "lower_mark_eV": -4.2, "upper_mark_eV": -1.4}, "As 4s": {"electrons_per_atom": 1.5, "centre_eV": -11.28, "lower_mark_eV": -11.6, "upper_mark_eV": -10.8}, "As 4p": {"electrons_per_atom": 4.0, "centre_eV": -3.26, "lower_mark_eV": -4.4, "upper_mark_eV": -2.1}, "Se 4p": {"electrons_per_atom": 4.7, "centre_eV": -4.93, "lower_mark_eV": -5.5, "upper_mark_eV": -3.4}}, "states_at_the_fermi_level_per_eV_per_atom": 0.26, "mean_states_per_eV_per_atom_in_ranges_from_the_fermi_level": {"−1.5 to 0 eV": 0.2, "−0.3 to 0 eV": 0.21, "0 to 0.3 eV": 0.37, "0 to 1.5 eV": 0.49}, "shares_at_the_fermi_level_percent": {"Y 4d": 80, "Bi 6p": 9, "As 4p": 3, "Se 4p": 2, "the rest": 6}, "states_at_the_fermi_level_per_eV_per_atom_of_its_element": {"Y 4d": 0.41, "Bi 6s": 0.002, "Bi 6p": 0.095, "As 4s": 0.003, "As 4p": 0.057, "Se 4p": 0.045}}, "ground_state": {"method": "r²SCAN+rVV10", "program": "our DFT code", "energy_above_hull_meV_per_atom": 42, "magnetic_order": "none"}, "notes_on_the_results": {"notes": ["Part of Y 4d lies far down, among the s bands, which pull its lower mark down to −9.0 eV, and can pull its centre too, which comes out at −3.22 eV, so neither is given as a value.", "Within 1.5 eV of the Fermi level the density of states, per eV and atom and averaged over about 0.1 eV, is highest (0.76) at the upper end of that range. Within 1.5 eV of the Fermi level it is lowest (0.11) at −0.70 eV."]}, "run_times": {"this_property": ["Our DFT code, r²SCAN+rVV10 single point with density of states (8 atoms, 200 k-points, 1,600-point k-mesh for the density of states): 44 s on 16 vCPUs (AMD EPYC)."]}}